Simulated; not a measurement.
{"material": "amorphous Al₀.₈Sc₀.₂O₁.₅ on monolayer WSe₂", "family": "amorphous insulators on monolayer channels", "design": {"channel": "WSe2", "host": "Al", "guest": "Sc", "share": 0.2, "nitrogen": 0}, "what": "one cell of amorphous Al₀.₈Sc₀.₂O₁.₅", "formula": "Al40Sc10O75", "method": "Quenched from the melt with the learned potential PET-MAD, which also gave the vibrations, and relaxed with its cell in r²SCAN (our DFT code). The gap with vibrations is from one snapshot, so its difference from the gap at rest is noisy. A gap is at Γ. It passes over one filled level for every 20 anions, and up to as many empty ones that are spread over fewer than ten atoms. Our DFT code is version 0.2.0, and VASP is version 6.6.1, in our patched build r10. PET-MAD gives forces in two ways, as the gradient of its energy and by a quicker direct prediction, which needn't agree with it. This cell was quenched with the gradient, and the glasses in the method's own check against measurements with the direct forces. The optical permittivity is from r²SCAN in VASP.", "check_against_measurements": {"summary": "This method failed its check, against 20 barriers for holes by photoemission on MoS₂ and WS₂ of one or more layers. A change of insulator was 1.31 eV off (root mean square), where 0.5 was allowed and predicting no change gives 1.28. The values were 1.0 eV off, and the worst, one each of TiO₂ and ZnO, 2.5 eV. Three changes of channel on silica were 0.95 eV off, against 0.57. Six conduction edges by internal photoemission were from 0.4 eV too low to 1.4 eV too high. These figures are from before hydrogen was tethered to the anions in the melt. The channel's gap, which the barrier for electrons subtracts, is unchecked, as are the density, the permittivity and the bonds.", "properties": {}}, "caveats": ["By our own rule, a cell is partly crystallised if its cations' strongest Bragg peak is over half a perfect crystal's. Glassy ones have 0.15 to 0.4 of it, and some lie between.", "The hybrid's gaps of these glasses can miss those of real films by about 2 eV either way. Silica's is 9.9 eV against a measured 8.9 (Afanas'ev and Stesmans, 2000)."], "quench_ps": 13.8, "partly_crystallised": false, "density_g_cm3": 3.193, "optical_permittivity_zz": 3.017, "gap_ev": {"r2scan": 4.608, "hse06": 5.716, "dielectric_dependent_pbe0": 7.278, "dielectric_dependent_pbe0_with_vibrations": 6.893}, "cations": {"Al": {"anions_around": 4.525, "median_bond_angstrom": 1.802}, "Sc": {"anions_around": 6.0, "median_bond_angstrom": 2.109}}, "largest_force_left_ev_angstrom": 0.032, "structure_from_learned_potential": {"lattice_angstrom": [[11.208, 0.0, 0.0], [0.0, 11.208, 0.0], [0.0, 0.0, 11.208]], "sites_fractional": [["Sc", 0.4889, 0.4871, 0.9348], ["O", 0.8604, 0.0149, 0.7015], ["O", 0.2603, 0.919, 0.9197], ["O", 0.0742, 0.911, 0.3089], ["O", 0.6403, 0.9688, 0.8256], ["O", 0.1914, 0.2634, 0.4673], ["O", 0.8712, 0.7658, 0.5981], ["Al", 0.9076, 0.4777, 0.6336], ["O", 0.2984, 0.8083, 0.4855], ["O", 0.8917, 0.7955, 0.1632], ["O", 0.1159, 0.1392, 0.6784], ["O", 0.6689, 0.4831, 0.3627], ["O", 0.0634, 0.0337, 0.8726], ["O", 0.3276, 0.4906, 0.5701], ["Al", 0.4468, 0.8468, 0.5217], ["O", 0.0015, 0.4616, 0.2916], ["Al", 0.9065, 0.7715, 0.0043], ["Al", 0.1395, 0.164, 0.8344], ["Sc", 0.6609, 0.3632, 0.6969], ["Sc", 0.696, 0.2759, 0.9917], ["O", 0.5715, 0.3149, 0.8694], ["Al", 0.816, 0.7416, 0.4504], ["Al", 0.2478, 0.7901, 0.8033], ["Al", 0.1112, 0.9548, 0.0009], ["Al", 0.3043, 0.6549, 0.5443], ["Sc", 0.3752, 0.7859, 0.0133], ["Al", 0.497, 0.9658, 0.759], ["O", 0.8541, 0.3011, 0.2665], ["O", 0.2753, 0.1975, 0.9094], ["Al", 0.6347, 0.5043, 0.2021], ["Al", 0.7534, 0.6742, 0.666], ["Al", 0.3522, 0.0536, 0.9747], ["O", 0.7474, 0.8214, 0.3362], ["O", 0.4837, 0.9773, 0.6018], ["Sc", 0.5496, 0.1442, 0.5382], ["Sc", 0.0361, 0.9756, 0.7], ["Al", 0.8411, 0.4567, 0.332], ["O", 0.6933, 0.0132, 0.4897], ["O", 0.1283, 0.5161, 0.8567], ["O", 0.0636, 0.8014, 0.0062], ["Al", 0.421, 0.2431, 0.8249], ["O", 0.2587, 0.6594, 0.7002], ["Al", 0.1415, 0.5444, 0.7074], ["O", 0.3517, 0.3949, 0.8221], ["Sc", 0.6436, 0.8192, 0.9394], ["O", 0.8303, 0.9111, 0.9467], ["Al", 0.0126, 0.7732, 0.2594], ["O", 0.1101, 0.4188, 0.6096], ["O", 0.464, 0.2695, 0.6712], ["O", 0.4149, 0.8276, 0.7784], ["Al", 0.1842, 0.9127, 0.4355], ["Al", 0.4243, 0.4257, 0.6728], ["O", 0.2723, 0.0356, 0.4131], ["Al", 0.8101, 0.5388, 0.0254], ["Al", 0.0366, 0.7414, 0.6082], ["O", 0.9796, 0.0125, 0.0982], ["O", 0.6869, 0.1911, 0.6498], ["O", 0.1341, 0.6795, 0.2585], ["O", 0.8127, 0.1808, 0.8778], ["Al", 0.7348, 0.7556, 0.1837], ["O", 0.8857, 0.4571, 0.4833], ["O", 0.0696, 0.8908, 0.5411], ["Al", 0.5667, 0.3489, 0.3934], ["Al", 0.7859, 0.0284, 0.841], ["O", 0.0983, 0.8134, 0.7468], ["O", 0.7053, 0.1103, 0.0662], ["O", 0.9435, 0.6185, 0.975], ["O", 0.5576, 0.4324, 0.5475], ["Al", 0.9942, 0.034, 0.2532], ["Al", 0.2193, 0.4126, 0.4916], ["O", 0.7673, 0.5206, 0.6983], ["O", 0.3683, 0.7187, 0.1778], ["O", 0.6047, 0.6646, 0.2122], ["O", 0.9415, 0.6851, 0.3753], ["O", 0.4718, 0.9421, 0.029], ["Al", 0.4785, 0.7207, 0.2879], ["O", 0.6935, 0.6672, 0.5169], ["O", 0.4667, 0.167, 0.0677], ["Al", 0.3044, 0.1831, 0.3923], ["O", 0.253, 0.6939, 0.9301], ["Al", 0.5036, 0.6887, 0.7563], ["O", 0.5712, 0.048, 0.2733], ["O", 0.5043, 0.6812, 0.9327], ["Al", 0.0765, 0.5802, 0.3712], ["O", 0.4427, 0.2467, 0.4329], ["O", 0.4441, 0.6049, 0.3865], ["O", 0.5196, 0.5276, 0.7536], ["Sc", 0.0358, 0.2533, 0.572], ["O", 0.9017, 0.3312, 0.6971], ["Al", 0.0102, 0.3203, 0.2266], ["O", 0.471, 0.6981, 0.5907], ["O", 0.2142, 0.488, 0.3578], ["Al", 0.9126, 0.3026, 0.8523], ["O", 0.6812, 0.8956, 0.1216], ["O", 0.6714, 0.2365, 0.4169], ["Al", 0.7907, 0.0915, 0.5842], ["O", 0.0656, 0.1706, 0.2751], ["O", 0.0631, 0.2896, 0.8749], ["O", 0.9946, 0.6017, 0.6827], ["O", 0.1599, 0.532, 0.0758], ["O", 0.6383, 0.4681, 0.0428], ["O", 0.1359, 0.6448, 0.51], ["O", 0.5334, 0.372, 0.2361], ["O", 0.219, 0.049, 0.0861], ["Al", 0.5707, 0.5775, 0.4797], ["Al", 0.1063, 0.6336, 0.9675], ["O", 0.656, 0.7404, 0.7655], ["Al", 0.6453, 0.9425, 0.3571], ["Al", 0.8144, 0.9964, 0.1034], ["O", 0.8367, 0.0496, 0.2684], ["Al", 0.5666, 0.041, 0.1192], ["O", 0.8345, 0.3951, 0.9541], ["O", 0.7501, 0.6972, 0.0215], ["O", 0.434, 0.0842, 0.8328], ["Sc", 0.2663, 0.5656, 0.2032], ["O", 0.7983, 0.5304, 0.1884], ["O", 0.898, 0.1583, 0.4875], ["Sc", 0.2005, 0.3918, 0.9612], ["Al", 0.8025, 0.1806, 0.3556], ["Al", 0.1815, 0.1777, 0.1626], ["O", 0.3704, 0.4168, 0.066], ["O", 0.3062, 0.2323, 0.2396], ["Al", 0.424, 0.2939, 0.1528], ["O", 0.1081, 0.3029, 0.1047], ["O", 0.5191, 0.8419, 0.3825]]}, "structure_after_r2scan": {"lattice_angstrom": [[11.108, -0.256, -0.107], [-0.256, 11.013, -0.135], [-0.107, -0.135, 11.61]], "sites_fractional": [["Sc", 0.4848, 0.4915, 0.9404], ["O", 0.8575, 0.0189, 0.6948], ["O", 0.2631, 0.9259, 0.918], ["O", 0.0584, 0.8997, 0.3189], ["O", 0.6403, 0.9683, 0.8205], ["O", 0.2, 0.2624, 0.4732], ["O", 0.8652, 0.739, 0.5858], ["Al", 0.9044, 0.4726, 0.6332], ["O", 0.294, 0.8117, 0.4881], ["O", 0.8999, 0.7779, 0.1628], ["O", 0.1132, 0.1484, 0.6868], ["O", 0.7087, 0.4725, 0.3425], ["O", 0.0582, 0.0305, 0.8705], ["O", 0.3621, 0.5161, 0.5577], ["Al", 0.449, 0.8514, 0.5112], ["O", 0.0141, 0.4615, 0.2783], ["Al", 0.906, 0.7739, 0.0062], ["Al", 0.1329, 0.169, 0.839], ["Sc", 0.6074, 0.3648, 0.6767], ["Sc", 0.6845, 0.2746, 0.9733], ["O", 0.5559, 0.3221, 0.8625], ["Al", 0.794, 0.7114, 0.4438], ["Al", 0.2511, 0.7979, 0.8098], ["Al", 0.1138, 0.9595, 0.995], ["Al", 0.288, 0.6688, 0.562], ["Sc", 0.3727, 0.7885, 0.0235], ["Al", 0.4986, 0.9773, 0.7498], ["O", 0.8655, 0.2956, 0.2609], ["O", 0.2749, 0.1963, 0.9087], ["Al", 0.6434, 0.4976, 0.1962], ["Al", 0.7361, 0.6636, 0.6556], ["Al", 0.3596, 0.0599, 0.9698], ["O", 0.7543, 0.8055, 0.3307], ["O", 0.4879, 0.9815, 0.5963], ["Sc", 0.5589, 0.1235, 0.4907], ["Sc", 0.0375, 0.9801, 0.6953], ["Al", 0.8568, 0.4665, 0.2929], ["O", 0.7068, 0.0087, 0.4773], ["O", 0.1169, 0.5147, 0.8752], ["O", 0.0645, 0.8063, 0.0035], ["Al", 0.406, 0.2519, 0.8221], ["O", 0.2652, 0.6484, 0.715], ["Al", 0.1365, 0.542, 0.7338], ["O", 0.3347, 0.4101, 0.851], ["Sc", 0.6414, 0.8243, 0.9372], ["O", 0.828, 0.915, 0.945], ["Al", 0.9992, 0.7507, 0.2765], ["O", 0.1903, 0.4176, 0.6495], ["O", 0.4229, 0.3041, 0.6772], ["O", 0.4141, 0.8362, 0.7763], ["Al", 0.1755, 0.9073, 0.4367], ["Al", 0.3598, 0.4499, 0.7043], ["O", 0.2691, 0.0314, 0.4074], ["Al", 0.8051, 0.5398, 0.0105], ["Al", 0.0305, 0.7364, 0.614], ["O", 0.9776, 0.0126, 0.1006], ["O", 0.6682, 0.1944, 0.6284], ["O", 0.13, 0.6771, 0.299], ["O", 0.8067, 0.1806, 0.8694], ["Al", 0.7395, 0.749, 0.1747], ["O", 0.9763, 0.4399, 0.5003], ["O", 0.0641, 0.8888, 0.5438], ["Al", 0.5893, 0.356, 0.3861], ["Al", 0.7906, 0.025, 0.8331], ["O", 0.1071, 0.8156, 0.74], ["O", 0.7049, 0.1185, 0.0682], ["O", 0.9407, 0.6215, 0.9705], ["O", 0.5708, 0.4324, 0.5214], ["Al", 0.9914, 0.0209, 0.2528], ["Al", 0.2522, 0.4101, 0.5013], ["O", 0.7579, 0.5064, 0.6738], ["O", 0.3698, 0.7257, 0.1829], ["O", 0.6071, 0.6565, 0.2027], ["O", 0.916, 0.6429, 0.3714], ["O", 0.4782, 0.9473, 0.0267], ["Al", 0.489, 0.7166, 0.2833], ["O", 0.6638, 0.6599, 0.5153], ["O", 0.4682, 0.1715, 0.0711], ["Al", 0.3053, 0.1823, 0.3913], ["O", 0.2506, 0.7003, 0.9294], ["Al", 0.4957, 0.6966, 0.757], ["O", 0.5755, 0.0417, 0.2742], ["O", 0.4999, 0.6898, 0.9323], ["Al", 0.0682, 0.5535, 0.4031], ["O", 0.4503, 0.2439, 0.4285], ["O", 0.4426, 0.599, 0.3684], ["O", 0.4987, 0.5342, 0.7496], ["Sc", 0.0448, 0.2675, 0.5723], ["O", 0.9288, 0.334, 0.7], ["Al", 0.0213, 0.3115, 0.231], ["O", 0.4605, 0.7127, 0.5918], ["O", 0.2127, 0.4834, 0.3796], ["Al", 0.9111, 0.3065, 0.8486], ["O", 0.6898, 0.8936, 0.1242], ["O", 0.6807, 0.233, 0.402], ["Al", 0.7886, 0.1003, 0.5827], ["O", 0.0716, 0.1614, 0.276], ["O", 0.0562, 0.2862, 0.8954], ["O", 0.9963, 0.5939, 0.693], ["O", 0.1658, 0.5522, 0.0886], ["O", 0.6346, 0.4583, 0.0407], ["O", 0.1287, 0.6468, 0.5263], ["O", 0.5375, 0.3753, 0.2396], ["O", 0.2236, 0.0491, 0.0834], ["Al", 0.5149, 0.5794, 0.5028], ["Al", 0.1046, 0.6402, 0.9767], ["O", 0.6554, 0.7336, 0.7633], ["Al", 0.6658, 0.9371, 0.343], ["Al", 0.8127, 0.0069, 0.0973], ["O", 0.8345, 0.0438, 0.2699], ["Al", 0.5661, 0.05, 0.1245], ["O", 0.8226, 0.3999, 0.9342], ["O", 0.7462, 0.6982, 0.0135], ["O", 0.4381, 0.0935, 0.8291], ["Sc", 0.2571, 0.5787, 0.2333], ["O", 0.8066, 0.5324, 0.1635], ["O", 0.9015, 0.1678, 0.4914], ["Sc", 0.1972, 0.4004, 0.9817], ["Al", 0.8152, 0.1815, 0.3556], ["Al", 0.1858, 0.1715, 0.1667], ["O", 0.373, 0.4179, 0.0717], ["O", 0.3116, 0.231, 0.244], ["Al", 0.4246, 0.2991, 0.156], ["O", 0.1189, 0.3006, 0.1156], ["O", 0.5273, 0.8409, 0.3807]]}, "run_times": ["r²SCAN and HSE06 on the channel in our DFT code, 2 runs (3 to 12 atoms): 24 to 45 s each on 16 vCPUs (AMD EPYC, Intel Xeon).", "melt and quench of the film with PET-MAD, 16 runs (152 atoms): 2,308 to 3,425 s each on 4 vCPUs (AMD EPYC).", "relaxation of the sheet on the film with PET-MAD and D3, 16 runs (188 atoms): 581 to 938 s each on 4 vCPUs (AMD EPYC).", "r²SCAN+rVV10 relaxation of the stack in our DFT code, 16 runs (188 atoms): 78 to 265 s each on 16 vCPUs (AMD EPYC, Intel Xeon).", "melt, quench and vibrations of the glass with PET-MAD, on its energy's gradient, 6 runs (125 atoms): 2,497 to 2,616 s each on 4 vCPUs (Intel Xeon).", "r²SCAN relaxation of the glass in our DFT code, 6 runs (125 atoms): 159 to 371 s each on 16 vCPUs (Intel Xeon).", "levels of the glass in our DFT code, once with HSE06 and twice with dielectric-dependent PBE0, 6 runs (125 atoms): 276 to 1,041 s each on 16 vCPUs (Intel Xeon)."]}